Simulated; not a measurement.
{"formula": "MgNb2B6", "space_group": "P6/mmm", "property": "electron–phonon coupling and superconductivity", "method": {"name": "Harmonic phonons and their coupling to the electrons by linear response in r²SCAN, without spin–orbit coupling, and then the isotropic Eliashberg equations, with an assumed μ* of 0.13, the conventional value (arXiv:cond-mat/9604124), which we take at the phonons' root mean square energy", "program": "dft", "known_error": "In our tests on 39 superconductors it gave 0.3 to 5.5 times the measured transition temperature, and typically 1.3 times, on 20 its λ was typically 1.5 times the value inferred from experiment, and a few metals that hardly superconduct, or don't, got transitions of up to 12 K."}, "notes": ["The mesh of phonons stands for a supercell 13 Å wide. The electrons' smearing of 0.4 eV, with which the phonons were calculated, can hide a weak charge-density wave. For the sums over the Fermi surface, the phonons and their coupling were interpolated onto a much denser mesh.", "With an eighth of the points on the mesh for the Fermi surface, λ comes out within 1%. The full mesh's density of states is within 3% of the converged one. The phonons' own mesh wasn't refined. At q = (0.5, 0, 0) and q = (0.5, 0, 0.5) in the reciprocal axes of the cell that is given, where a distortion would double the primitive cell, the phonons are merely interpolated, so an instability there could be missed.", "A transition temperature of zero means that none was found down to 0.1 K."], "values": {"electron_phonon_coupling_lambda": 0.31, "lambda_by_the_element_that_moves": {"Mg": 0.02, "Nb": 0.17, "B": 0.13}, "three_lowest_branches_share_of_lambda_percent": 28, "most_strongly_coupled_share_of_the_zone_that_gives_half_of_lambda_percent": 38, "superconducting_temperature_K": 0.0, "superconducting_temperature_at_other_mu_star_K": {"0.10": 0.26, "0.16": 0}, "superconducting_temperature_anisotropic_K": 0.0, "sommerfeld_coefficient_with_phonon_enhancement_mJ_per_K2_per_mol_of_formula_units": 4.8, "states_of_both_spins_at_fermi_level_per_eV_per_atom": 0.17, "plasma_energy_eV": 4.5, "root_mean_square_fermi_speed_1e6_m_per_s": 0.64, "coupling_weighted_logarithmic_mean_phonon_energy_meV": 40, "coupling_weighted_root_mean_square_phonon_energy_meV": 54, "lambda_times_mean_square_phonon_energy_meV2": 890, "phonon_energy_below_which_half_of_lambda_lies_meV": 30, "highest_phonon_energy_meV": 110}, "structure": {"cell": {"a": 5.328, "c": 3.361}, "sites": [["Mg", "1a", 0, 0, 0], ["Nb", "2c", "1/3", "2/3", 0], ["B", "6k", 0.3321, 0, 0.5]], "relaxed_in": "r²SCAN", "starting_structure": "a calculated one from the Alexandria database"}, "ground_state": {"method": "r²SCAN", "program": "dft", "energy_above_hull_meV_per_atom": 0, "magnetic_order": "none"}, "run_times": {"this_property": ["r²SCAN single point, 2 runs (9 atoms): 7 s (175 k-points) and 14 s (1,500 k-points) on 4 vCPUs (Intel Xeon).", "r²SCAN relaxation (9 atoms, 539 k-points, 4 steps): 12 s on 4 vCPUs (Intel Xeon).", "r²SCAN DFPT electron–phonon coupling with its ground state, Boltzmann resistivity and Eliashberg equations (9 atoms, 288 k-points, 36-point q-mesh, 7,776-point fine k- and q-mesh): 5.0 min on 60 vCPUs (Intel Xeon).", "Together these used 5.1 vCPU-hours."]}}